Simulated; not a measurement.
{"formula": "SrGa2S4", "space_group": "Fddd", "property": "relaxed structure and ground state", "method": {"name": "SCAN", "program": "VASP 6.6.1", "in_general": "The crystal is relaxed with density functional theory in VASP, a plane-wave PAW code, using SCAN, a meta-GGA functional, with spin. DFT starts from a learned potential's guess (PET-MAD or PET-OMat) where that lies near the starting structure, and from the starting structure too where the guess goes far. A few collinear magnetic orders are tried wherever a moment survives, and the relaxation keeps the starting symmetry unless such an order lowers it. All this is at 0 K, for perfectly ordered crystals, without zero-point energy, spin–orbit coupling, a Hubbard U or long-range dispersion forces. VASP gives the energies, forces and stresses, and our own optimiser moves the atoms and the cell, with the stress corrected for the finite cutoff."}, "structure": {"origin_choice": 2, "cell": {"a": 12.232, "b": 20.524, "c": 20.9}, "sites": [["Sr", "8a", 0.125, 0.125, 0.125], ["Sr", "8b", 0.125, 0.125, 0.625], ["Sr", "16g", 0.125, 0.125, 0.3732], ["Ga", "32h", 0.0859, 0.3037, 0.2498], ["Ga", "32h", 0.1235, 0.2626, 0.7505], ["S", "32h", 0.0011, 0, 0.9177], ["S", "32h", 0.0011, 0.2503, 0.668], ["S", "32h", 0.0057, 0.345, 0.499], ["S", "32h", 0.0151, 0.0777, 0.751]], "relaxed_in": "SCAN", "starting_structure": "a calculated one from the Materials Project", "before_relaxation": {"space_group": "Fddd", "origin_choice": 2, "cell": {"a": 12.242, "b": 20.575, "c": 20.993}, "sites": [["Sr", "8a", 0.125, 0.125, 0.125], ["Sr", "8b", 0.125, 0.125, 0.625], ["Sr", "16g", 0.125, 0.125, 0.3733], ["Ga", "32h", 0.0857, 0.3034, 0.2499], ["Ga", "32h", 0.1235, 0.2628, 0.7504], ["S", "32h", 0.001, 0, 0.9179], ["S", "32h", 0.0011, 0.2503, 0.6683], ["S", "32h", 0.0061, 0.3452, 0.499], ["S", "32h", 0.0149, 0.0772, 0.751]]}}, "values": {"volume_Å3_per_atom": 23.42, "density_g_per_cm3": 3.6, "formation_energy_eV_per_atom": -1.341, "band_gap_eV": 3.21, "least_direct_gap_eV": 3.23, "magnetic_order": "none"}, "notes_on_the_results": {"notes": ["Relaxed SrGa₂S₄: space group Fddd, 56 atoms in the primitive cell, 23.42 Å³ per atom, 3.60 g/cm³", "Neighbours: Sr1, Sr2 and Sr3 have 8 S at 3.10 to 3.13 Å. Ga1 and Ga2 have 4 S at 2.25 to 2.30 Å [GaS₄, with angles of 96 to 123°]. S1 and S2 have 2 Ga at 2.30 Å (83 to 84° apart) and 2 Sr at 3.10 to 3.13 Å. S3 and S4 have 2 Ga at 2.25 to 2.30 Å (114° apart) and 2 Sr at 3.11 Å. The shortest Ga–Ga distance is 3.05 Å and Sr–Ga 3.85 Å.", "Formation energy: −1.341 eV per atom, from fcc Sr (space group Fm-3m, ferromagnetic in SCAN, unlike the real metal), α-Ga (space group Cmce) and orthorhombic S₈ (space group Fddd).", "Magnetism: no moments survive from a start with parallel spins.", "Band gap (SCAN): 3.21 eV, indirect, from a point near k = (0, 0.76, 0) to Γ. At their nearest, the two edges' k-points lie 0.23 Å⁻¹ apart. The least direct gap is 3.23 eV, at a point near k = (0, 0.44, 0). Here k is in the reciprocal axes of the conventional cell."]}, "run_times": {"this_calculation": ["The learned potential PET-MAD, first guess at the structure, which DFT may not use (56 atoms): 9 s on 4 vCPUs (AMD EPYC).", "VASP, SCAN single point, 2 runs (56 atoms): 39 min (4 k-points, spin-polarised, light settings) and 87 min (16 k-points) on 16 vCPUs (AMD EPYC).", "The learned potential PET-OMat, finite-difference Hessian to precondition DFT's relaxation (56 atoms): 11 s on 4 vCPUs (AMD EPYC).", "VASP, SCAN relaxation (56 atoms, 4 k-points, 5 steps): 82 min on 32 vCPUs (AMD EPYC).", "VASP, SCAN single point with band energies (56 atoms, 2×2×2 k-mesh, bands at 72 k-points): 82 min on 32 vCPUs (Intel Xeon).", "Together these used 121 vCPU-hours."]}}